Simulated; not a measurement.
{"formula": "ScGaSn", "space_group": "Cmcm", "property": "relaxed structure and formation energy", "method": {"name": "r²SCAN", "program": "dft", "known_error": "On alloys and other crystals with few anions or none in our tests, it missed measured formation enthalpies by 0.05 eV per atom and volumes by 1.5% on average. Its competing phases and elements may have used any of our builds. Put on one zero, their energies agreed within 0.13 meV per atom in nine of ten, but about one magnetic run in fifty ended in another state."}, "notes": ["A learned potential took the relaxation's first steps, and DFT finished it. No distortion of lower symmetry was looked for, except any that an order of spins or orbitals brings, so the crystal may be unstable against one.", "The values with spin–orbit coupling rest on a further run, with no atom moved. All the others leave it out.", "The hull is built from a list of measured and predicted phases of these elements, in the same method. Most of those were relaxed by a learned potential and then loosely by DFT, which in a few left the potential's cell as it was.", "In our tests the cohesive energies of 22 transition metals missed by 0.4 eV per atom on average, and a compound carries its elements' errors in proportion.", "The states at the Fermi level are averaged over about 0.1 eV.", "The formation energy is relative to hcp Sc (ferromagnetic in r²SCAN, unlike the real metal; the moments lower that metal by about 40 meV per Sc atom), α-Ga and grey Sn.", "Our list of phases has no other structure of this formula, so none was compared.", "r²SCAN puts grey tin, the reference for Sn, about 0.1 eV per atom too far below white tin, the metal (against the real difference in Mehl et al., arXiv:2010.07168). So a metal's formation energy can be about 0.1 eV too high for each Sn atom, as our fit to measured intermetallics also finds, with a wide scatter. That changes its energy above the hull only where elemental Sn is a competing phase."], "values": {"formation_energy_eV_per_atom": -0.44, "energy_above_hull_meV_per_atom": 108, "cohesive_energy_eV_per_atom": 3.82, "band_gap_eV": 0.0, "states_at_fermi_level_per_eV_per_atom": 0.5, "unenhanced_sommerfeld_coefficient_mJ_per_K2_per_mol_of_atoms": 1.17, "density_g_per_cm3": 6.18, "volume_Å3_per_atom": 20.92, "magnetic_order": "none", "formation_energy_with_spin_orbit_eV_per_atom": -0.441, "band_gap_with_spin_orbit_eV": 0.0, "states_at_fermi_level_with_spin_orbit_per_eV_per_atom": 0.5, "dimensions_of_bonding": 3, "is_polar": false, "nearest_neighbours_Å": {"Ga–Ga": 2.92, "Sc–Sn": 2.93}, "neighbours": {"Sc": "6 Sn (4 at 2.93 and 2 at 3.28 Å), 4 Ga (2 at 3.02 and 2 at 3.09 Å) and 2 Sc at 3.52 Å [cuboctahedron]", "Ga": "4 Ga at 2.92 Å, 4 Sc (2 at 3.02 and 2 at 3.09 Å) and 4 Sn (2 at 3.24 and 2 at 3.36 Å) [cuboctahedron]", "Sn": "6 Sc (4 at 2.93 and 2 at 3.28 Å), 2 Sn at 3.02 Å and 4 Ga (2 at 3.24 and 2 at 3.36 Å) [distorted cuboctahedron]"}, "lowest_mixture_of_other_formulas": [{"formula": "ScGa2", "space_group": "Imma", "share_of_atoms": 0.5, "formation_energy_eV_per_atom": -0.624, "structure_is_from": "the Materials Project"}, {"formula": "ScSn2", "space_group": "I4_1/amd", "share_of_atoms": 0.5, "formation_energy_eV_per_atom": -0.473, "structure_is_from": "the Materials Project"}], "energy_above_that_mixture_meV_per_atom": 108}, "structure": {"cell": {"a": 4.157, "b": 14.761, "c": 4.09}, "sites": [["Sc", "4c", 0, 0.0971, 0.25], ["Ga", "4c", 0, 0.7457, 0.25], ["Sn", "4c", 0, 0.4248, 0.25]], "relaxed_in": "r²SCAN", "before_relaxation": {"source": "a calculated one from the Alexandria database", "space_group": "Cmcm", "cell": {"a": 4.188, "b": 14.783, "c": 4.118}, "sites": [["Sc", "4c", 0, 0.0963, 0.25], ["Ga", "4c", 0, 0.7471, 0.25], ["Sn", "4c", 0, 0.4238, 0.25]]}}, "notes_on_the_results": {"notes": ["No lower state came from starting with parallel or opposed spins."]}, "run_times": {"relaxation_and_ground_state": ["The learned potential PET-MAD, first guess at the structure, which DFT may not use (6 atoms): 10 s on 4 vCPUs (AMD EPYC).", "r²SCAN single point, 9 runs: from 10 s (6 atoms, 280 k-points, light settings) to 24 s (12 atoms, 140 k-points, spin-polarised, light settings) on 4 vCPUs (Intel Xeon), summing to 2.6 min.", "r²SCAN single point, 3 runs (12 atoms, 144 k-points, spin-polarised, light settings): 13 to 17 s each on 16 vCPUs (Intel Xeon), summing to 44 s.", "r²SCAN relaxation (6 atoms, 320 k-points, 6 steps): 28 s on 4 vCPUs (Intel Xeon).", "r²SCAN relaxation (6 atoms, 672 k-points, 5 steps): 10 s on 16 vCPUs (Intel Xeon).", "r²SCAN single point with band energies (6 atoms, 384 k-points, bands at 302 k-points): 8 s on 16 vCPUs (Intel Xeon).", "r²SCAN single point with density of states (6 atoms, 189 k-points, 1,512-point k-mesh for the density of states): 17 s on 4 vCPUs (Intel Xeon).", "r²SCAN+SOC single point with density of states (6 atoms, 189 k-points, 1,512-point k-mesh for the density of states): 11 s on 16 vCPUs (AMD EPYC).", "Together these used 34 vCPU-minutes."]}}